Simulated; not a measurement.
{"formula": "Bi2TeS2", "space_group": "R3m", "property": "point defect", "of": {"defect": "interstitial Te"}, "method": {"name": "r²SCAN+rVV10 supercell at one k-point, searched from several starting structures in PBEsol, corrected for its size, and set against HSE06's band edges", "program": "VASP 6.6.1, with our DFT code for the band edges and the permittivity, and pydefect 0.10.1 for the correction", "known_error": "This sort of defect wasn't checked systematically, but donors' levels deeper than 0.1 eV were 0.4 eV from measured ones on average, and anion vacancies' 0.6 eV; formation energies were 0.5 eV off for Schottky and Frenkel pairs, nearly all in halides, and a like calculation of neutral oxygen vacancies was 0.8 eV off."}, "notes": ["Charges from +4 to −2 were calculated, in a supercell of 50 atoms whose images lie 10.9 Å apart. There, at one mean-value k-point, away from Γ, VASP relaxed 34 defect structures with PBEsol, and then, with r²SCAN+rVV10, the best at each charge that the defect held. A relaxation stops, often at its first step in the second functional, once it is predicted to gain under 4 meV more in the first or 8 meV in the second, and that gain is counted. One that runs out of steps may have up to 50 meV left. The size correction (after Kumagai and Oba) uses a static permittivity of 14 to 89 by axis.", "The remaining notes are on the crystal's structure and ground state.", "The ground state's two gaps alone don't show whether spin–orbit coupling has inverted the bands.", "Without spin–orbit coupling, the gap in r²SCAN+rVV10 of a compound of Pb, Bi or Po can be far wider than the real one, as it is in PbTe and Bi₂Te₃.", "With spin–orbit coupling a gap in r²SCAN+rVV10 is usually too narrow, unless the bands are inverted, so it needn't be nearer the real one than the gap without."], "caution": "Some of these results are doubtful; see the notes after them.", "structure": {"cell": {"a": 4.135, "c": 29.173}, "sites": [["Bi", "3a", 0, 0, 0], ["Bi", "3a", 0, 0, 0.2097], ["Te", "3a", 0, 0, 0.3957], ["S", "3a", 0, 0, 0.6035], ["S", "3a", 0, 0, 0.829]], "relaxed_in": "r²SCAN+rVV10", "starting_structure": "a calculated one, made by putting other elements into a structure from the Materials Project or the Crystallography Open Database and relaxing it with the learned potential PET-OMat"}, "values": {"host_band_gap_eV": 1.16, "stable_charges": [4, 0], "further_charges_may_be_stable": true, "transition_levels": [{"charges": "+4/0", "above_valence_band_eV": 0.65, "below_conduction_band_eV": 0.51}], "formation_energy_with_fermi_level_at_valence_band_top_eV": {"+4": -0.7, "+3": 0.39, "+2": 0.67, "+1": 1.42, "0": 1.88, "-1": 3.64, "-2": 4.68}, "formation_energy_with_fermi_level_in_mid_gap_eV": 1.61, "growth_for_these_energies": {"favours_the_defect": "most", "chemical_potentials_from_elements_at_0_K_eV": {"Te": 0.0}, "in_equilibrium_with": ["the phases into which the crystal would decompose, in its place", "elemental Te"]}, "opposite_growth": {"chemical_potentials_from_elements_at_0_K_eV": {"Te": -0.47}, "in_equilibrium_with": ["the phases into which the crystal would decompose, in its place", "elemental Bi", "solid Bi₂S₃ from the Materials Project", "solid Bi₂Te₂S from the Materials Project"], "adds_to_formation_energy_eV": 0.47}, "capture_of_a_carrier": {"charge_before": 1, "captures": "electron", "zero_phonon_line_eV": 0.69, "relaxation_energy_eV": 0.25, "mean_phonon_energy_meV": 21, "huang_rhys_factor": 11.7, "classical_barrier_to_nonradiative_capture_eV": 0.2, "emission_peak_if_radiative_eV": 0.44, "emission_width_at_300_K_eV": 0.27}}, "ground_state": {"method": "r²SCAN+rVV10", "program": "our DFT code", "energy_above_hull_meV_per_atom": 21, "magnetic_order": "none"}, "notes_on_the_results": {"notes": ["Aligned by the mean electrostatic potential, HSE06's valence-band top lies 0.18 eV below r²SCAN+rVV10's, and its conduction-band bottom 0.06 eV above r²SCAN+rVV10's, whose gap is 0.92 eV with the supercell's settings. These values leave out spin–orbit coupling, which narrows the ground state's gap by 0.73 eV. Unless it is said below, a deep level stays put while those edges move, so its depth changes by that edge's shift.", "The level (+4/0) takes more than one electron at once (negative U), and there the charge +3 lies 0.44 eV higher, +2 lies 0.08 eV higher and +1 lies 0.18 eV higher. No negative state was found to be stable in the gap (though the crossing (0/−2) lies only 0.24 eV inside the conduction band).", "At a charge of 0, it has 2 S at 2.43 to 3.07 Å, 1 Bi at 2.86 Å and 1 Te at 3.18 Å, and one S atom has moved 1.3 Å away from it. At a charge of +4, it has 3 S at 2.60 to 2.65 Å and 3 Te at 2.94 to 2.99 Å.", "At a charge of +2 it or the atoms near it can rearrange, but the best such structure that was found misses being stable by 0.08 eV where it comes nearest: it has 5 S at 2.58 to 3.09 Å and 1 Bi at 2.99 Å, and one Bi atom has moved 2.4 Å away from it.", "These energies put the crystal 21 meV per atom above its competing phases of other formulas, which is within the functional's error, so it is taken as level with them, which narrows the chemical potentials' range or fixes them.", "At a charge of +1 the defect can capture an electron from the conduction-band bottom, which frees 0.69 eV. The atoms then move, by 3.2 amu^½ Å in mass-weighted distance, and give 0.25 eV to phonons, so the emission peaks at 0.44 eV. Of that relaxation, 0.07 eV is the correction for the cell's size, mostly for the ions' polarisation beyond it. The motion and its forces are only those within the cell. By the forces that set off that motion, the phonons' mean energy is 21 meV, and so the Huang–Rhys factor is 12. That makes the band 0.17 eV wide at half its height in the cold, and 0.27 eV at 300 K. The two states' parabolas cross 0.20 eV up, which is the classical barrier to capture without light. Any error in HSE06's gap passes into these energies. This capture is at the level (+1/0), 0.47 eV above the valence-band top and 0.69 eV below the conduction-band bottom. That isn't among the levels above, since the state at a charge of +1 misses being stable by 0.18 eV where it comes nearest. In that state, with one unpaired electron and 47% of the atoms' spin on two Te and one Bi, it has 1 S at 2.41 Å and 1 Te at 3.03 Å, and one S atom has moved 1.2 Å away from it. Stiff modes rule the phonons' mean energy, so the Huang–Rhys factor is a lower bound. In our tests in GaN, this method's emission peaks were 0.15 to 0.9 eV too low.", "The search stops at a charge of +4, though the defect has more electrons to lose. So a level may be missing, and the formation energy too high where the Fermi level is low.", "With the Fermi level less than 0.17 eV above the valence-band top its energy is below zero, so it would form until it had pushed the Fermi level back.", "At a charge of −1, where it isn't stable, the last carriers may be the band's own, which only so small a cell holds near the defect. Each charge's spin was chosen at a k-point that splits degenerate levels, and in PBEsol unless another came close there, so a higher one may be the true one. Only its likeliest places were calculated, so a lower one may have been missed. Only the nearest neighbours are listed, so longer bonds may be left out."]}, "run_times": {"this_property": ["Our DFT code, r²SCAN single point, 2 runs (5 atoms): 4 s (100 k-points) and 9 s (338 k-points) on 4 vCPUs.", "Our DFT code, r²SCAN single point with band energies, 3 runs (5 atoms): from 5 s (200 k-points, bands at 7 k-points) to 20 s (200 k-points, bands at 104 k-points) on 4 vCPUs (Intel Xeon), summing to 31 s.", "Our DFT code, HSE06 single point with band energies (5 atoms, 121 k-points, bands at 4 k-points): 70 s on 16 vCPUs (Intel Xeon).", "Our DFT code, r²SCAN DFPT Γ-point phonons, permittivity and Born charges with their ground state (5 atoms, 200 k-points, 675-point k-mesh for the density and further k-points of its own for the field's response): 1.7 min on 4 vCPUs (AMD EPYC).", "pydefect, finite-size charge corrections, 34 runs: 1 to 4 s each on 4 vCPUs (AMD EPYC), summing to 91 s.", "Its runs, timed or not, include those on the perfect crystal, and any on an element, but not those behind its hull of competing phases."]}}